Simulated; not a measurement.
{"formula": "SrCa2Cu2Si2", "space_group": "R-3m", "property": "magnetic ground state among collinear orders", "method": {"name": "r²SCAN", "program": "dft", "known_error": "On metals with no moment on V to Ni or in an f shell in our tests, it told rightly whether a magnet has a net moment or is an antiferromagnet in 4 of 7, gave moments to 7 of 18 that have no magnetic order, and made weak magnets' moments several times too large. Its competing phases and elements may have used any of our builds. Put on one zero, their energies agreed within 0.13 meV per atom in nine of ten, but about one magnetic run in fifty ended in another state."}, "notes": ["The polarisation is averaged over about 0.1 eV."], "caution": "Some of these results are doubtful; see the notes after them.", "structure": {"cell": {"a": 4.312, "c": 30.235}, "sites": [["Sr", "3a", 0, 0, 0], ["Ca", "6c", 0, 0, 0.1242], ["Cu", "6c", 0, 0, 0.4058], ["Si", "6c", 0, 0, 0.2593]], "relaxed_in": "r²SCAN", "starting_structure": "a calculated one from the Alexandria database"}, "values": {"magnetic_order": "ferromagnetic", "kind_of_order_is_decided_in_this_method": false, "net_moment_μB_per_formula_unit": 0.34, "magnetisation_T": 0.025, "spin_polarisation_at_fermi_level_percent": 29, "list_of_orders": [{"order": "parallel spins", "energy_meV_per_magnetic_atom": 0}, {"order": "no moments", "energy_meV_per_magnetic_atom": 11.0}]}, "ground_state": {"method": "r²SCAN", "program": "dft", "energy_above_hull_meV_per_atom": 45}, "notes_on_the_results": {"notes": ["By their coarse meshes of k-points, the list's energies can be several meV off.", "The magnetic order is undecided, since no order with opposed spins was tried. The values are for parallel spins. The moment lies between the atoms. DFT often gives a metal weak moments that the real one lacks, so this one's may not be real.", "This is the lowest state found from two collinear starts. The list's distances and energies, per Ca, are from rougher runs with fewer k-points, on the structure relaxed from parallel spins. With the two compared states relaxed and with the full k-points, the best other state lies 6.6 meV per Ca higher. Most of the moment lies outside the spheres of the atoms that count as magnetic, so these energies aren't couplings between those atoms' spins."]}}